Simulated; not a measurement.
{"what": "Decomposition of Mo(C6H6)(CO)3 in the gas", "formula": "MoC9H6O3", "abbreviations": {"C6H6": "benzene, C6H6"}, "about": "The first step by which one uncharged molecule falls into two, in the gas, which competes with atomic layer deposition. Routes of several steps, chains of radicals, reactions between molecules and those on surfaces weren't searched, and any of them can be far faster. The molecule is a precursor, a co-reactant or a possible by-product of a cycle that deposits a conductor, and may never have been made. Formulas show which atoms are joined, and no multiple bonds.", "method": {"program": "The DFT code, in Gaussian basis sets, with all electrons and scalar relativity (X2C), but for the values that are marked as in plane waves.", "search": "The learned potential OrbMol-v2 searched each species' shapes, conformers and spins. It also ranked the breaking of every bond outside a ring, and the usual eliminations, in which an atom or group moves through a ring of up to six to another that then leaves. It sought the saddles of up to six with low products. DFT followed the loss of each ligand from a metal, and what the potential found likeliest of the rest. Retro-ene steps, those that break two bonds of a ring, and most within one alkyl group weren't searched.", "structures": "The lowest few forms of each low spin, and the saddles, were relaxed in PBE0-D3(BJ), which also gave the harmonic vibrations. That used x2c-TZVPPall on C and H, and the energies' basis on other atoms.", "energies": "Single points on those structures, each with a search for lower electronic states, in x2c-TZVPPall (quadruple zeta from K on) with added diffuse functions, and with no counterpoise correction. Open shells are unrestricted, and so is a singlet where that lowers it. Each species has the spin that is lowest in ωB97M-V, which is the main method, and a saddle has the molecule's. ωB97M(2) is a double hybrid, which can fail badly for a partly filled d shell.", "CCSD(T)": "On restricted Hartree–Fock orbitals, in x2c-TZVPPall, plus MP2's change on going to x2c-QZVPPall with added diffuse functions. Hf to Hg instead have cc-pwCVTZ-PP and cc-pwCVQZ-PP, with core potentials. The valence is correlated, with any shells just under it. It isn't extrapolated to a complete basis.", "plane_waves": "Four functionals that are used on metals' surfaces are shown for comparison, and enter no rate. They are PAW single points on the same structures and spins, with 10 Å or more between periodic images, and cutoffs centred on 510 or 570 eV. RPBE has no dispersion, and optB88-vdW is close kin to rev-vdW-DF2, so their agreement shows little.", "thermal_terms": "An ideal gas of rigid rotors with unscaled harmonic vibrations, in one conformer. The entropy of modes under about 100 cm⁻¹ is damped by Grimme's formula. All the methods share these terms, and the spin–orbit shift.", "charges_and_bond_orders": "Intrinsic charges come from the DFT code's own form of intrinsic atomic orbitals, and bond orders are Wiberg–Mayer indices in similar orbitals.", "rates": "A channel with a saddle has transition-state theory's rate, with no tunnelling. One without is a rough ceiling, as no path was calculated: the equilibrium constant, times the rate at which its products would rejoin at every collision of hard spheres 5 Å across. That ceiling and kT/h cap every channel. A barrier to rejoining, a change of spin or the need to line up can make the real rate lower by powers of ten. Each is then slowed to 100 Pa of N2 by Lindemann and Hinshelwood's formula, with strong collisions and harmonic states. They're forward rates alone, and an error of 10 kJ/mol changes one 8-fold at 300 °C. The shared entropies' error can be tenfold too, and isn't in the spread."}, "check_against_measurements": "On 25 measured binding enthalpies of neutral ligands (mostly CO on transition metals, and amines and ethers on group 13), ωB97M-V is off by a mean of 13 kJ/mol (12%), and misses the marks that were set beforehand. Against 5 measured rates of silanes' and aluminium alkyls' eliminations at high pressure, the rates were off by a mean factor of 18.1 in ωB97M-V, 19.8 in PBE0-D3(BJ) and 86.0 in r²SCAN-D4. As free-energy barriers, in ωB97M-V, 8 differences between them of over 0.2 eV (0.68 on average) were 29% off, and 100% had the right sign. So ωB97M-V missed our pass mark (tenfold, with differences under 50% off and 85% right in sign). No transition metal's rate was checked, nor the slowing at low pressure.", "searched": {"starts_of_the_molecule": 42, "channels_ranked_by_the_learned_potential": 5, "saddles_sought": 0, "saddles_that_it_found": 0}, "channels": [{"reaction": "Mo(C6H6)(CO)3 → Mo(C6H6)(CO)2 + CO", "how": "a ligand leaves the metal", "products_less_the_molecule": {"enthalpy_at_298_K_kJ_per_mol": {"ωB97M-V": 202.0, "PBE0-D3(BJ)": 231.7, "r²SCAN-D4": 241.8, "ωB97M(2)": 215.8, "CCSD(T)": 209.3}, "agreement": "They agree on its sign, and span 40 kJ/mol, or 20% of ωB97M-V's.", "the_same_in_plane_waves": {"rev-vdW-DF2": 235.2, "r²SCAN+rVV10": 243.3, "optB88-vdW": 233.5, "RPBE": 205.1}, "spin–orbit_shift_within_those_kJ_per_mol (self-consistent two-component PBE0's)": -0.2, "PBE0-D3(BJ)_entropy_at_298_K_and_1_bar_J_per_mol_K": 160}, "ceiling_on_the_forward_rate_at_300_°C": {"log10_per_s_in_100_Pa_of_N2": {"ωB97M-V": 0.0, "PBE0-D3(BJ)": -2.7, "r²SCAN-D4": -3.7, "ωB97M(2)": -1.3, "CCSD(T)": -0.7}, "in_ωB97M-V": {"at_high_pressure": {"log10_per_s": 0.0, "Arrhenius_energy_kJ_per_mol": 201, "log10_of_the_prefactor_per_s": 18.3}, "log10_of_the_share_of_10_Pa_of_this_reactant_that_this_step_alone_would_split_at_equilibrium": -2.9}}}, {"reaction": "Mo(C6H6)(CO)3 → Mo(CO)3 + C6H6", "how": "a ligand leaves the metal", "products_less_the_molecule": {"enthalpy_at_298_K_kJ_per_mol": {"ωB97M-V": 260.1, "PBE0-D3(BJ)": 250.0, "r²SCAN-D4": 243.7, "ωB97M(2)": 292.8, "CCSD(T)": 277.7}, "agreement": "They agree on its sign, and span 49 kJ/mol, or 19% of ωB97M-V's.", "the_same_in_plane_waves": {"rev-vdW-DF2": 243.6, "r²SCAN+rVV10": 253.5, "optB88-vdW": 236.3, "RPBE": 171.9}, "spin–orbit_shift_within_those_kJ_per_mol (self-consistent two-component PBE0's)": -0.1, "PBE0-D3(BJ)_entropy_at_298_K_and_1_bar_J_per_mol_K": 169}, "ceiling_on_the_forward_rate_at_300_°C": {"log10_per_s_in_100_Pa_of_N2": {"ωB97M-V": -5.0, "PBE0-D3(BJ)": -4.1, "r²SCAN-D4": -3.5, "ωB97M(2)": -8.0, "CCSD(T)": -6.6}, "in_ωB97M-V": {"at_high_pressure": {"log10_per_s": -5.0, "Arrhenius_energy_kJ_per_mol": 259, "log10_of_the_prefactor_per_s": 18.7}, "log10_of_the_share_of_10_Pa_of_this_reactant_that_this_step_alone_would_split_at_equilibrium": -5.3}}}], "these_channels_together": {"conditions": "10 Pa of the vapour in 100 Pa of N2. In ωB97M-V at 300 °C the fastest is Mo(C6H6)(CO)3 → Mo(C6H6)(CO)2 + CO, which has only a ceiling. It's for single molecules, with no oligomer counted.", "fastest_of_them_at_300_°C": {"ωB97M-V": "Mo(C6H6)(CO)3 → Mo(C6H6)(CO)2 + CO", "PBE0-D3(BJ)": "Mo(C6H6)(CO)3 → Mo(C6H6)(CO)2 + CO", "r²SCAN-D4": "Mo(C6H6)(CO)3 → Mo(CO)3 + C6H6", "ωB97M(2)": "Mo(C6H6)(CO)3 → Mo(C6H6)(CO)2 + CO", "CCSD(T)": "Mo(C6H6)(CO)3 → Mo(C6H6)(CO)2 + CO"}, "log10_of_the_ceiling_on_the_forward_rate_per_s": {"100 °C": {"ωB97M-V": -9.9, "PBE0-D3(BJ)": -14.1, "r²SCAN-D4": -15.2, "ωB97M(2)": -11.8, "CCSD(T)": -10.9}, "200 °C": {"ωB97M-V": -3.9, "PBE0-D3(BJ)": -7.2, "r²SCAN-D4": -7.9, "ωB97M(2)": -5.4, "CCSD(T)": -4.7}, "300 °C": {"ωB97M-V": 0.0, "PBE0-D3(BJ)": -2.7, "r²SCAN-D4": -3.3, "ωB97M(2)": -1.3, "CCSD(T)": -0.7}, "400 °C": {"ωB97M-V": 2.7, "PBE0-D3(BJ)": 0.4, "r²SCAN-D4": 0.0, "ωB97M(2)": 1.6, "CCSD(T)": 2.1}}, "spread_across_methods_in_powers_of_ten": {"100 °C": 5.2, "200 °C": 4.0, "300 °C": 3.2, "400 °C": 2.7}, "°C_at_which_the_ceiling_on_the_forward_rate_reaches_0.01_per_s": {"ωB97M-V": 245, "PBE0-D3(BJ)": 320, "r²SCAN-D4": 335, "ωB97M(2)": 280, "CCSD(T)": 265}, "°C_at_which_Mo(C6H6)(CO)3 → Mo(C6H6)(CO)2 + CO_alone_would_split_1%_of_10_Pa_of_its_reactant_at_equilibrium": {"ωB97M-V": 365, "PBE0-D3(BJ)": 460, "r²SCAN-D4": 490, "ωB97M(2)": 410, "CCSD(T)": 390}}, "species": [{"species": "Mo(C6H6)(CO)3", "spin_in_ωB97M-V": "singlet", "spins_relaxed_in_DFT": ["singlet"], "in_PBE0-D3(BJ)": {"ligands": [{"ligand": "C6H6", "count": 1, "distances_Å": {"Mo–C": [2.339, 2.339, 2.339, 2.34, 2.34, 2.34]}, "summed_bond_order": 1.44, "intrinsic_charge_e": -0.05}, {"ligand": "CO", "count": 3, "distances_Å": {"Mo–C": [1.97]}, "summed_bond_order": 1.09, "intrinsic_charge_e": -0.1}], "centre's_charge_e": {"intrinsic": 0.34, "Bader": 1.2}, "dipole_moment_D": 5.93, "highest_filled_level_eV": -6.12, "orbital_gap_eV": 4.68, "zero_point_energy_kJ_per_mol": 336.4, "entropy_at_298_K_J_per_mol_K": 447, "atoms_Å": "Mo 0.000 0.000 0.000; C 1.135 0.029 2.046; H 1.490 -0.834 2.591; C -0.179 0.520 2.274; H -0.821 0.030 2.992; C -0.648 1.625 1.554; H -1.652 1.990 1.714; C 0.190 2.255 0.593; H -0.179 3.097 0.026; C 1.484 1.771 0.369; H 2.116 2.239 -0.373; C 1.960 0.649 1.100; H 2.953 0.266 0.914; C 0.948 -0.650 -1.599; O 1.522 -1.015 -2.524; C -1.554 0.296 -1.173; O -2.464 0.492 -1.844; C -0.658 -1.843 0.228; O -1.035 -2.914 0.387"}}, {"species": "Mo(C6H6)(CO)2", "spin_in_ωB97M-V": "singlet", "spins_relaxed_in_DFT": ["singlet", "triplet"], "other_low_spins'_electronic_energies_over_it_kJ_per_mol": {"triplet": {"ωB97M-V": 36.6, "PBE0-D3(BJ)": 36.5, "r²SCAN-D4": 34.9, "ωB97M(2)": 51.5}}, "in_PBE0-D3(BJ)": {"ligands": [{"ligand": "C6H6", "count": 1, "distances_Å": {"Mo–C": [2.207, 2.207, 2.305, 2.305, 2.312, 2.312]}, "summed_bond_order": 2.08, "intrinsic_charge_e": -0.15}, {"ligand": "CO", "count": 2, "distances_Å": {"Mo–C": [1.97]}, "summed_bond_order": 1.14, "intrinsic_charge_e": -0.14}], "centre's_charge_e": {"intrinsic": 0.44, "Bader": 1.12}, "atoms_Å": "Mo 0.000 0.000 0.000; C 2.023 -1.030 0.441; H 2.410 -1.384 1.387; C 2.289 0.276 0.021; H 2.865 0.939 0.652; C 1.700 0.774 -1.176; H 1.859 1.799 -1.477; C 0.934 -0.094 -1.997; H 0.512 0.272 -2.922; C 0.762 -1.456 -1.617; H 0.170 -2.116 -2.237; C 1.250 -1.906 -0.388; H 1.054 -2.920 -0.066; C -0.291 1.819 0.697; O -0.388 2.914 1.037; C -1.754 0.158 -0.882; O -2.725 0.256 -1.491"}}, {"species": "CO", "spin_in_ωB97M-V": "singlet", "in_PBE0-D3(BJ)": {"bond_lengths_Å": {"C–O": [1.12]}, "atoms_Å": "C 0.000 0.000 0.000; O -1.112 0.001 -0.160"}}, {"species": "Mo(CO)3", "spin_in_ωB97M-V": "singlet", "spins_relaxed_in_DFT": ["singlet", "triplet", "quintet"], "in_PBE0-D3(BJ)": {"ligands": [{"ligand": "CO", "count": 3, "distances_Å": {"Mo–C": [1.895]}, "summed_bond_order": 1.38, "intrinsic_charge_e": -0.08}], "centre's_charge_e": {"intrinsic": 0.23, "Bader": 1.05}, "atoms_Å": "Mo 0.000 0.000 0.000; C 1.674 0.426 0.777; O 2.691 0.652 1.275; C 0.636 -1.784 -0.049; O 1.039 -2.865 -0.040; C -0.558 -0.399 1.766; O -0.863 -0.661 2.847"}}, {"species": "C6H6", "spin_in_ωB97M-V": "singlet", "in_PBE0-D3(BJ)": {"bond_lengths_Å": {"C–H": [1.08], "C–C": [1.39]}, "atoms_Å": "C 0.000 0.000 0.000; H -0.097 1.039 -0.291; C 0.476 -0.326 1.262; H 0.750 0.459 1.957; C 0.600 -1.657 1.634; H 0.972 -1.911 2.620; C 0.249 -2.661 0.744; H 0.346 -3.701 1.035; C -0.227 -2.336 -0.518; H -0.501 -3.120 -1.212; C -0.351 -1.005 -0.890; H -0.722 -0.750 -1.875"}}], "relaxed_again_in_plane_waves": {"method": "From the same search, relaxed in rev-vdW-DF2 with the spin held, and with vibrations by finite differences. Its entropy is harmonic, at 1 bar, with softer modes raised to 50 cm⁻¹.", "species": [{"species": "Mo(C6H6)(CO)3", "in_rev-vdW-DF2": {"spin": "singlet", "entropy_at_298_K_J_per_mol_K": 464, "wavenumbers_cm⁻¹_(imaginary_as_negative)": "-7 73 73 81 91 91 276 304 304 390 418 418 456 457 457 500 500 570 570 602 602 605 637 744 837 837 903 903 936 958 995 995 1000 1133 1133 1137 1318 1369 1424 1424 1489 1489 1919 1920 1980 3104 3109 3109 3119 3120 3125"}}]}, "run_times": ["search over shapes, conformers and spins, with the learned potential OrbMol-v2, 5 runs (2 to 19 atoms): 9 to 260 s each on 4 vCPUs (AMD EPYC, Intel Xeon).", "rev-vdW-DF2 relaxations and vibrations in plane waves, in the DFT code (19 atoms): 1,971 s on 8 vCPUs (AMD EPYC).", "single points in four functionals in plane waves, in the DFT code, 6 runs (2 to 19 atoms): 57 to 257 s each on 8 vCPUs (AMD EPYC).", "PBE0-D3(BJ) relaxations and vibrations, in the DFT code, 2 runs (17 to 19 atoms): 785 to 822 s each on 8 vCPUs (AMD EPYC).", "single points in four functionals, with PBE0's charges and bond orders, in the DFT code, 3 runs (17 to 19 atoms): 280 to 627 s each on 8 vCPUs (AMD EPYC).", "survey of the ways to fall apart, with the learned potential OrbMol-v2 (19 atoms): 58 s on 4 vCPUs (AMD EPYC).", "PBE0 single points without and with spin–orbit coupling, in the DFT code, 2 runs (17 to 19 atoms): 25 to 30 s each on 8 vCPUs (AMD EPYC).", "CCSD(T) in a triple-zeta basis, and MP2 in a quadruple-zeta one, in the DFT code (19 atoms): 33 s on one H200.", "CCSD(T) in a triple-zeta basis, and MP2 in a quadruple-zeta one, in the DFT code (17 atoms): 434 s on 32 vCPUs (AMD EPYC).", "PBE0-D3(BJ) relaxations and vibrations, in the DFT code, 3 runs (2 to 12 atoms): 9 to 4,571 s each on 4 vCPUs (AMD EPYC).", "single points in four functionals, with PBE0's charges and bond orders, in the DFT code, 3 runs (2 to 12 atoms): 7 to 177 s each on 4 vCPUs (AMD EPYC).", "PBE0 single points without and with spin–orbit coupling, in the DFT code, 3 runs (2 to 12 atoms): 4 to 12 s each on 4 vCPUs (AMD EPYC).", "CCSD(T) in a triple-zeta basis, and MP2 in a quadruple-zeta one, in the DFT code (2 atoms): 4 s on 4 vCPUs (AMD EPYC).", "CCSD(T) in a triple-zeta basis, and MP2 in a quadruple-zeta one, in the DFT code, 2 runs (7 to 12 atoms): 22 to 55 s each on 16 vCPUs (AMD EPYC)."]}